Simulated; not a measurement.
{"formula": "EuC2", "space_group": "C2/c", "property": "relaxed structure and formation energy", "method": {"name": "r²SCAN", "program": "dft", "known_error": "On alloys and other crystals with few anions or none in our tests, it missed measured formation enthalpies by 0.05 eV per atom and volumes by 1.5% on average. Its competing phases and elements may have used any of our builds. Put on one zero, their energies agreed within 0.13 meV per atom in nine of ten, but about one magnetic run in fifty ended in another state."}, "notes": ["A learned potential took the relaxation's first steps, and DFT finished it. No distortion of lower symmetry was looked for, except any that an order of spins or orbitals brings, so the crystal may be unstable against one.", "The hull is built from a list of measured and predicted phases of these elements, in the same method. Most of those were relaxed by a learned potential and then loosely by DFT, which in a few left the potential's cell as it was.", "The states at the Fermi level are averaged over about 0.1 eV.", "A real form can lie above another if it is made at high pressure or temperature. DFT can also misrank two forms, as r²SCAN puts rutile above anatase, and hcp Co above bcc.", "r²SCAN puts Eu's filled 4f levels too high, which narrows the gap of a compound of divalent Eu or closes it, and its volume can be 5% too small. It also binds trivalent Eu too weakly, by about 0.6 eV for each Eu atom beyond its usual error, in our test against measurement.", "r²SCAN can choose the wrong magnetic order in a metal."], "caution": "Some of these results are doubtful; see the notes after them.", "structure": {"cell": {"a": 6.771, "b": 4.286, "c": 7.259, "beta": 105.57}, "sites": [["Eu", "4e", 0, 0.1812, 0.25], ["C", "8f", 0.2107, 0.361, 0.9451]], "relaxed_in": "r²SCAN", "before_relaxation": {"source": "a calculated one from the Materials Project", "space_group": "C2/c", "cell": {"a": 6.817, "b": 4.297, "c": 7.313, "beta": 105.53}, "sites": [["Eu", "4e", 0, 0.1803, 0.25], ["C", "8f", 0.2115, 0.3601, 0.9447]]}}, "values": {"formation_energy_eV_per_atom": -0.182, "energy_above_hull_meV_per_atom": 44, "cohesive_energy_eV_per_atom": 5.99, "band_gap_eV": 0.0, "states_at_fermi_level_per_eV_per_atom": 0.63, "unenhanced_sommerfeld_coefficient_mJ_per_K2_per_mol_of_atoms": 1.48, "density_g_per_cm3": 5.76, "volume_Å3_per_atom": 16.91, "magnetic_order": "antiferromagnetic", "kind_of_order_is_decided_in_this_method": false, "net_moment_μB_per_formula_unit": 0.0, "dimensions_of_bonding": 3, "is_polar": false, "nearest_neighbours_Å": {"C–C": 1.26, "Eu–C": 2.61}, "neighbours": {"Eu": "10 C at 2.61 to 3.04 Å", "C": "1 C at 1.26 Å and 5 Eu at 2.61 to 3.04 Å"}, "shortest_distances_of_other_pairs_Å": {"Eu–Eu": 3.95}, "lowest_mixture_of_other_formulas": [{"formula": "Eu2C3", "space_group": "C2/m", "share_of_atoms": 0.741, "formation_energy_eV_per_atom": -0.266, "structure_is_from": "our own calculations"}, {"formula": "EuC6", "space_group": "P6_3/mmc", "share_of_atoms": 0.259, "formation_energy_eV_per_atom": -0.109, "structure_is_from": "the Materials Project"}], "energy_above_that_mixture_meV_per_atom": 44}, "measured": ["The measured magnetic order is ferromagnetic, at 2.5 K, by vibrating-sample magnetometry, on a polycrystal (Heyer et al., arXiv:1103.0980, 2011).", "The measured Curie temperature is about 14 K, by heat-pulse calorimetry, on a polycrystal (Heyer et al., arXiv:1103.0980, 2011).", "A real order can be non-collinear, or repeat over a longer distance than any of the few arrangements that are calculated.", "Measured on EuC2 (phase not stated): formation enthalpy -15 kcal/mol, or -0.217 eV/atom (298 K).", "Measured: saturation moment per atom 2.233 μB (ceramic, 2.5 K, vibrating sample magnetometry up to 14 T).", "Measured: volume 18.70 Å³/atom (298 K, diffraction)."], "notes_on_the_results": {"notes": ["Through its 10 C, Eu shares faces with 6 Eu, and edges with 10 Eu.", "The formation energy is relative to distorted bcc Eu (antiferromagnetic in r²SCAN) and graphite.", "Another structure of this formula, one from the Materials Project in space group I4/mmm, lies 7 meV per atom below the crystal. That structure has a formation energy of −0.188 eV per atom and 16.7 Å³ per atom, and is listed with 3 atoms in its primitive cell. On its own mesh of k-points, that structure's gap is zero in r²SCAN. The Materials Project or the COD lists a sample in that space group.", "The relaxed crystal is itself among the listed phases, one from the Materials Project, and the Materials Project or the COD lists a sample in its space group.", "The magnetic order is undecided, since the lowest states are too close to rank with confidence.", "In its magnetic order, a distortion strains the crystal by up to 0.6% and shifts atoms by up to 0.02 Å, which is averaged out in the structure that is given."]}, "run_times": {"relaxation_and_ground_state": ["r²SCAN single point, 6 runs (6 atoms, spin-polarised): from 9 s (100 k-points) to 30 s (500 k-points, light settings) on 4 vCPUs (AMD EPYC), summing to 2.0 min.", "r²SCAN single point, 11 runs (spin-polarised): from 9 s (12 atoms, 240 k-points, light settings) to 30 s (12 atoms, 432 k-points) on 16 vCPUs (AMD EPYC), summing to 2.7 min.", "r²SCAN relaxation, 2 runs (spin-polarised, 5 steps): 12 s (6 atoms, 420 k-points) and 28 s (12 atoms, 189 k-points) on 16 vCPUs (AMD EPYC).", "r²SCAN single point with band energies (12 atoms, 432 k-points, bands at 576 k-points, spin-polarised): 60 s on 16 vCPUs (AMD EPYC).", "Together these used 78 vCPU-minutes."]}}